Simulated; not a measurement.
{"formula": "WPO5", "space_group": "P2_12_12_1", "property": "band gap and magnetic moments under pressure", "method": {"name": "r²SCAN+U (U = 3 eV on W), from cells of slightly less and more volume with the shape and atoms relaxed, at 0 K", "program": "dft", "known_error": "In our tests of r²SCAN on nine mostly stiff crystals without moments, the gap's dE/d ln V was on average 1.0 eV from the measured one and its dE/dP 7 meV per GPa, though a soft crystal's error per GPa can be many times that, and those tests say nothing of a magnet's slopes."}, "notes": ["The slopes leave out spin–orbit coupling, which can change them.", "The remaining notes are on the crystal's structure and ground state.", "A real form can lie above another if it is made at high pressure or temperature. DFT can also misrank two forms, as r²SCAN puts rutile above anatase, and hcp Co above bcc.", "The gap in r²SCAN+U may be too narrow, but a U on Mo or W can also open a gap in a crystal that is really a metal.", "The magnetic orders were compared without spin–orbit coupling, which is strong on W, and can change which is lowest.", "r²SCAN+U can choose the wrong magnetic order, or give one to a crystal that really has none.", "A U can give moments to a compound with one d electron that really has none, as it does the metal SrVO₃, and VO₂, whose ions really pair.", "With a U, an order of the d orbitals can distort a crystal far more than it really does."], "caution": "The crystal's structure or ground state is in some doubt; see the notes after the results.", "structure": {"cell": {"a": 5.285, "b": 12.313, "c": 13.058}, "sites": [["W", "4a", 0.2437, 0.1003, 0.3998], ["W", "4a", 0.2467, 0.4016, 0.4044], ["P", "4a", 0.2261, 0.3684, 0.7699], ["P", "4a", 0.2326, 0.1313, 0.7698], ["O", "4a", 0.0263, 0.0784, 0.5182], ["O", "4a", 0.027, 0.4207, 0.5109], ["O", "4a", 0.0289, 0.6194, 0.7763], ["O", "4a", 0.042, 0.8795, 0.7697], ["O", "4a", 0.0561, 0.881, 0.1931], ["O", "4a", 0.0774, 0.6192, 0.1875], ["O", "4a", 0.2281, 0.5583, 0.3618], ["O", "4a", 0.2325, 0.942, 0.3624], ["O", "4a", 0.248, 0.7501, 0.3184], ["O", "4a", 0.2493, 0.2505, 0.4188]], "relaxed_in": "r²SCAN+U (U = 3 eV on W)", "starting_structure": "a measured one from the Crystallography Open Database"}, "values": {"gap_slope_with_pressure_meV_per_GPa": 62.3, "gap_slope_with_log_volume_eV": -3.46, "least_direct_gap_slope_with_log_volume_eV": -3.3, "log_moment_slope_with_log_volume": 0.33, "hydrostatic_bulk_modulus_GPa": 55.6}, "ground_state": {"method": "r²SCAN+U", "program": "dft", "energy_above_hull_meV_per_atom": 18, "band_gap_eV": 1.02, "band_gap_with_spin_orbit_eV": 0.92, "magnetic_order": "ferromagnetic", "kind_of_order_is_decided_in_this_method": false}, "notes_on_the_results": {"notes": ["With 2% less and more volume (steps of 0.02 in ln V), and the shape and atoms relaxed, in the same magnetic order, the pressure changes by +1.11 and −1.11 GPa, which is a bulk modulus of 55.6 GPa. Each 1% of volume changes a by 0.46%, b by 0.02% and c by 0.52%.", "The r²SCAN+U gap changes by +66 meV when squeezed and by −73 meV when stretched, so dE/d ln V is −3.46 eV and dE/dP is 62.3 meV per GPa.", "The least direct gap changes by +62 meV when squeezed and by −70 meV when stretched, so its dE/d ln V is −3.30 eV and its dE/dP is 59.4 meV per GPa.", "The integral of the spin density's size, which is 0.19 μB per atom, changes by −0.70% when squeezed and by +0.62% when stretched, so d ln m/d ln V is 0.33. The net moment doesn't change.", "The remaining notes are on the crystal's structure and ground state.", "The crystal's relaxation began in space group Pnma with 56 atoms in the primitive cell, and didn't keep that symmetry.", "The crystal lies 18 meV per atom above another structure of this formula, one from the Materials Project in space group P2_12_12_1 too but with its atoms arranged differently.", "The magnetic order is undecided, since the lowest states are too close to rank with confidence."]}, "run_times": {"this_property": ["r²SCAN+U relaxation in a fixed cell, 6 runs (56 atoms, 63 k-points, spin-polarised): from 98 s (1 step) to 9.6 min (13 steps) on 16 vCPUs (AMD EPYC), summing to 36 min.", "r²SCAN+U single point with band energies, 3 runs (56 atoms, 63 k-points, bands at 19 k-points, spin-polarised): 85 s to 2.4 min each on 16 vCPUs (AMD EPYC), summing to 5.3 min.", "Together these used 11 vCPU-hours."]}}